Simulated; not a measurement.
{"formula": "AgNiRhF6", "space_group": "P4_2nm", "property": "relaxed structure and formation energy", "method": {"name": "r²SCAN+U (U = 2.4 eV on Ni)", "program": "dft", "known_error": "On oxides and halides with a U in our tests, it missed measured formation enthalpies by 0.03 eV per atom and volumes by 1% on average. Its competing phases and elements may have used any of our builds. Put on one zero, their energies agreed within 0.13 meV per atom in nine of ten, but about one magnetic run in fifty ended in another state."}, "notes": ["A learned potential took the relaxation's first steps, and DFT finished it. No distortion of lower symmetry was looked for, except any that an order of spins or orbitals brings, so the crystal may be unstable against one.", "The hull is built from a list of measured and predicted phases of these elements, in the same method. Most of those were relaxed by a learned potential and then loosely by DFT, which in a few left the potential's cell as it was.", "The energies of the metals with a U, and of O₂, F₂ and Cl₂, each have a shift that is fitted to measured formation enthalpies.", "In our tests on fluorides of Cr and Co, the method favoured the metal's higher valence by about 0.2 eV per metal atom, which bears on the energy above the hull.", "A label such as F1 counts that element's sites, in the structure's order.", "The formation energy is relative to fcc Ag, Ni's fitted energy, fcc Rh and F₂'s fitted energy.", "Our list of phases has no other structure of this formula, so none was compared.", "Its gap is called direct or indirect in the zone of the magnetic cell, which is twice as large as the crystal's primitive cell and folds its bands.", "In our tests on five chlorides and bromides, the gap in r²SCAN with a U was up to 1.5 eV too narrow. We have tested no fluoride, whose gap may be several eV too narrow.", "r²SCAN+U can choose the wrong magnetic order, or give one to a crystal that really has none."], "values": {"formation_energy_eV_per_atom": -1.776, "energy_above_hull_meV_per_atom": 82, "band_gap_eV": 1.49, "gap_is_direct": false, "least_direct_gap_eV": 1.52, "density_g_per_cm3": 5.39, "volume_Å3_per_atom": 13.12, "magnetic_order": "antiferromagnetic", "kind_of_order_is_decided_in_this_method": true, "net_moment_μB_per_formula_unit": 0.0, "dimensions_of_bonding": 3, "is_polar": true, "nearest_neighbours_Å": {"Rh–F": 2.0, "Ni–F": 2.02, "Ag–F": 2.28}, "neighbours": {"Ag": "6 F (2 at 2.28, 2 at 2.33 and 2 at 2.35 Å) [AgF₆ octahedron, angles 78 to 101°]", "Ni": "6 F (2 at 2.02, 2 at 2.06 and 2 at 2.07 Å) [NiF₆ octahedron, angles 72 to 98°]", "Rh": "6 F (4 at 2.00 and 2 at 2.03 Å) [RhF₆ octahedron, angles 75 to 96°]", "F1": "1 Rh at 2.00 Å, 1 Ni at 2.07 Å and 1 Ag at 2.28 Å", "F2": "1 Ni at 2.02 Å, 1 Rh at 2.03 Å (Ni–F–Rh 142°) and 1 Ag at 2.35 Å", "F3": "1 Rh at 2.00 Å, 1 Ni at 2.06 Å (Rh–F–Ni 141°) and 1 Ag at 2.33 Å"}, "shortest_distances_of_other_pairs_Å": {"Ag–Ni": 3.19, "Ag–Rh": 3.21, "Ni–Rh": 3.27}, "lowest_mixture_of_other_formulas": [{"formula": "Ag3RhF6", "space_group": "P2_1/c", "share_of_atoms": 0.37, "formation_energy_eV_per_atom": -1.476, "structure_is_by_analogy": true}, {"formula": "NiF2", "space_group": "P4_2/mnm", "share_of_atoms": 0.333, "formation_energy_eV_per_atom": -2.309, "structure_is_from": "the Materials Project"}, {"formula": "RhF3", "space_group": "R-3c", "share_of_atoms": 0.296, "formation_energy_eV_per_atom": -1.827, "structure_is_from": "the Materials Project"}], "energy_above_that_mixture_meV_per_atom": 82}, "structure": {"cell": {"a": 4.942, "c": 9.668}, "sites": [["Ag", "2a", 0, 0, 0], ["Ni", "2a", 0, 0, 0.3302], ["Rh", "2a", 0, 0, 0.6682], ["F", "4c", 0.1732, 0.1732, 0.504], ["F", "4c", 0.2117, 0.2117, 0.8113], ["F", "4c", 0.2143, 0.2143, 0.1843]], "relaxed_in": "r²SCAN+U (U = 2.4 eV on Ni)", "before_relaxation": {"source": "a calculated one from the Alexandria database", "space_group": "P4_2nm", "cell": {"a": 5.006, "c": 9.834}, "sites": [["Ag", "2a", 0, 0, 0], ["Ni", "2a", 0, 0, 0.3299], ["Rh", "2a", 0, 0, 0.6675], ["F", "4c", 0.1732, 0.1732, 0.5031], ["F", "4c", 0.2107, 0.2107, 0.8119], ["F", "4c", 0.213, 0.213, 0.1833]]}}, "notes_on_the_results": {"notes": ["Through its 6 F, Ag shares edges with 1 Ni and 1 Rh, and corners with 4 Ni and 4 Rh. Through its 6 F, Ni shares edges with 1 Ag and 1 Rh, and corners with 4 Ag and 4 Rh. Through its 6 F, Rh shares edges with 1 Ag and 1 Ni, and corners with 4 Ag and 4 Ni.", "Occupations of the d shells' natural orbitals, out of 1 for each spin, with U = 2.4 eV on Ni: Ni, majority 1.00 × 3, 0.99 × 2 and minority 1.00 × 3, 0.09 × 2."]}, "run_times": {"relaxation_and_ground_state": ["The learned potential PET-OMat, first guess at the structure, which DFT may not use (18 atoms): 11 s on 4 vCPUs (AMD EPYC).", "r²SCAN+U single point, 10 runs: from 8 s (18 atoms, 32 k-points, light settings) to 56 s (36 atoms, 16 k-points, spin-polarised, light settings) on 4 vCPUs (AMD EPYC), summing to 3.7 min.", "r²SCAN+U single point, 4 runs (spin-polarised): from 16 s (36 atoms, 16 k-points, light settings) to 1.8 min (36 atoms, 96 k-points) on 16 vCPUs, summing to 3.1 min.", "r²SCAN+U relaxation (18 atoms, 75 k-points, spin-polarised, 6 steps): 13 s on 16 vCPUs (AMD EPYC).", "r²SCAN+U single point with band energies, 2 runs (36 atoms, 96 k-points, spin-polarised): 2.3 min (bands at 56 k-points) and 3.9 min (bands at 75 k-points) on 16 vCPUs (AMD EPYC).", "Together these used 2.8 vCPU-hours."]}}